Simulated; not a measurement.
{"formula": "SrFePu2N4", "space_group": "Cmcm", "property": "relaxed structure and formation energy", "method": {"name": "r²SCAN", "program": "dft", "known_error": "On compounds of Pa to Cm in our tests, with or without rVV10, it missed over 50 measured formation enthalpies by 0.07 to 0.08 eV per atom and 147 volumes by 2.2% on average."}, "notes": ["A learned potential took the relaxation's first steps, and DFT finished it. No distortion of lower symmetry was looked for, except any that an order of spins or orbitals brings, so the crystal may be unstable against one.", "The values with spin–orbit coupling rest on a further run, with no atom moved and the spins started along c. All the others leave it out. With Pa to Cm we haven't tested the coupling's effect on the formation energy against measurement, and it can differ much between functionals and between programs.", "The hull is built from a list of measured and predicted phases of these elements, in the same method. Most of those were relaxed by a learned potential and then loosely by DFT, which in a few left the potential's cell as it was.", "In our tests the cohesive energies of 22 transition metals missed by 0.4 eV per atom on average, and a compound carries its elements' errors in proportion.", "In our tests the cohesive energies of Th to Cm missed by up to 1 eV per atom.", "The density takes Pu's mass number as 244.", "The states at the Fermi level are averaged over about 0.1 eV.", "A label such as N1 counts that element's sites, in the structure's order.", "Our list of phases has no other structure of this formula, so none was compared.", "A partly filled 5f shell has several states in r²SCAN, and a calculation can end in one that is up to 0.1 eV per atom above the lowest, with another gap and another ranking of the magnetic orders. In our tests, r²SCAN's volumes for metals with moments on plutonium ran from 6% too small to 10% too large.", "The moments on plutonium are the spins alone, without the orbital moment, which opposes the spin and is usually as large or larger. The real moments on plutonium, and their order, may be quite different, and in many such metals they vanish.", "Plutonium has no stable isotope, so this crystal is radioactive.", "DFT can miss strong correlation in the 5f bands of plutonium, so the real states at the Fermi level may be quite different.", "r²SCAN can give a metal moments that are too large, or that the real one lacks, and can choose the wrong order."], "caution": "Some of these results are doubtful; see the notes after them.", "structure": {"cell": {"a": 3.524, "b": 11.688, "c": 11.572}, "sites": [["Sr", "4c", 0, 0.1015, 0.25], ["Fe", "4c", 0, 0.8359, 0.25], ["Pu", "8f", 0, 0.3694, 0.0524], ["N", "4a", 0, 0, 0], ["N", "4c", 0, 0.4219, 0.25], ["N", "8f", 0, 0.2563, 0.6111]], "relaxed_in": "r²SCAN", "before_relaxation": {"source": "a calculated one from the Alexandria database", "space_group": "Cmcm", "cell": {"a": 3.457, "b": 11.597, "c": 11.591}, "sites": [["Sr", "4c", 0, 0.0903, 0.25], ["Fe", "4c", 0, 0.8219, 0.25], ["Pu", "8f", 0, 0.3682, 0.052], ["N", "4a", 0, 0, 0], ["N", "4c", 0, 0.4038, 0.25], ["N", "8f", 0, 0.2532, 0.6085]]}}, "values": {"formation_energy_eV_per_atom": -1.138, "energy_above_hull_meV_per_atom": 1, "cohesive_energy_eV_per_atom": 5.15, "band_gap_eV": 0.0, "states_at_fermi_level_per_eV_per_atom": 0.36, "unenhanced_sommerfeld_coefficient_mJ_per_K2_per_mol_of_atoms": 0.85, "density_g_per_cm3": 9.58, "volume_Å3_per_atom": 14.89, "magnetic_order": "antiferromagnetic", "kind_of_order_is_decided_in_this_method": true, "net_moment_μB_per_formula_unit": 0.0, "formation_energy_with_spin_orbit_eV_per_atom": -1.174, "band_gap_with_spin_orbit_eV": 0.0, "states_at_fermi_level_with_spin_orbit_per_eV_per_atom": 0.4, "dimensions_of_bonding": 3, "is_polar": false, "nearest_neighbours_Å": {"Fe–N": 1.94, "Pu–N": 2.31, "Sr–N": 2.74}, "neighbours": {"Sr": "8 N (2 at 2.74, 4 at 2.91 and 2 at 3.13 Å) and 1 Fe at 3.10 Å [1 more N at 3.74 Å]", "Fe": "4 N (2 at 1.94 and 2 at 2.03 Å) and 4 Pu at 2.91 Å [FeN₄ tetrahedron, angles 106 to 121°]", "Pu": "6 N at 2.31 to 2.41 Å, 2 Fe at 2.91 Å and 5 Pu (1 at 3.29 and 4 at 3.52 Å) [PuN₆ octahedron, angles 83 to 99°]", "N1": "4 Pu at 2.41 Å and 2 Sr at 3.13 Å", "N2": "2 Fe at 2.03 Å (121° apart), 2 Pu at 2.37 Å and 2 Sr at 2.74 Å", "N3": "1 Fe at 1.94 Å, 3 Pu (1 at 2.31 and 2 at 2.39 Å) and 2 Sr at 2.91 Å"}, "shortest_distances_of_other_pairs_Å": {"Sr–Sr": 3.52, "Fe–Fe": 3.52, "Sr–Pu": 3.88}, "lowest_mixture_of_other_formulas": [{"formula": "FePu2N3", "space_group": "Immm", "share_of_atoms": 0.5, "formation_energy_eV_per_atom": -1.191, "structure_is_by_analogy": true}, {"formula": "SrPuN2", "space_group": "R-3m", "share_of_atoms": 0.333, "formation_energy_eV_per_atom": -1.328, "structure_is_by_analogy": true}, {"formula": "Sr3Fe3N5", "space_group": "P-1", "share_of_atoms": 0.115, "formation_energy_eV_per_atom": -0.65, "structure_is_from": "the Materials Project"}, {"formula": "SrFeN3", "space_group": "Cmcm", "share_of_atoms": 0.052, "formation_energy_eV_per_atom": -0.498, "structure_is_from": "Alexandria"}], "energy_above_that_mixture_meV_per_atom": 1}, "notes_on_the_results": {"notes": ["Through its 8 N, Sr shares faces with 2 Sr, edges with 3 Fe and 10 Pu, and corners with 2 Sr, 2 Fe and 4 Pu. Through its 4 N, Fe shares edges with 3 Sr and 4 Pu, and corners with 2 Sr, 2 Fe (Fe–N–Fe 121°) and 2 Pu. Through its 6 N, Pu shares edges with 5 Sr, 2 Fe and 5 Pu, and corners with 2 Sr, 1 Fe and 3 Pu (Pu–N–Pu 150 to 180°).", "The formation energy is relative to fcc Sr (ferromagnetic in r²SCAN, unlike the real metal; the moments lower that metal by about 8 meV per Sr atom), ferromagnetic bcc Fe, distorted δ-Pu (not its usual form, antiferromagnetic in r²SCAN, unlike the real metal) and N₂ molecules.", "Without a U, r²SCAN may turn an insulating nitride with moments into a metal: in our tests HSE06 opened a gap of over 0.3 eV in 12 of 40 such metals."]}, "run_times": {"relaxation_and_ground_state": ["The learned potential PET-OMat, first guess at the structure, which DFT may not use (16 atoms): 9 s on 4 vCPUs (AMD EPYC).", "r²SCAN single point (16 atoms, 48 k-points, spin-polarised): 97 s on 4 vCPUs (Intel Xeon).", "r²SCAN single point, 38 runs (spin-polarised): from 50 s (16 atoms, 192 k-points, light settings) to 7.5 min (16 atoms, 450 k-points) on 16 vCPUs (Intel Xeon), summing to 1.8 h.", "r²SCAN relaxation, 4 runs (spin-polarised): from 3.6 min (16 atoms, 180 k-points, 10 steps) to 9.5 min (32 atoms, 96 k-points, 8 steps) on 16 vCPUs (Intel Xeon), summing to 24 min.", "r²SCAN single point with band energies (32 atoms, 180 k-points, bands at 107 k-points, spin-polarised): 6.8 min on 16 vCPUs (Intel Xeon).", "r²SCAN single point with density of states (32 atoms, 48 k-points, 384-point k-mesh for the density of states, spin-polarised): 3.8 min on 16 vCPUs (Intel Xeon).", "r²SCAN+SOC single point with density of states (32 atoms, 48 k-points, 384-point k-mesh for the density of states): 41 min on 16 vCPUs (Intel Xeon).", "Together these used 49 vCPU-hours."]}}